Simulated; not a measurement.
{"formula": "Au2P3", "space_group": "C2/m", "property": "relaxed structure and formation energy", "method": {"name": "r²SCAN", "program": "dft", "known_error": "On compounds other than oxides and halides in our tests, it missed measured formation enthalpies by 0.06 eV per atom and volumes by 1.6% on average. Its competing phases and elements may have used any of our builds. Put on one zero, their energies agreed within 0.13 meV per atom in nine of ten, but about one magnetic run in fifty ended in another state."}, "notes": ["A learned potential took the relaxation's first steps, and DFT finished it. No distortion of lower symmetry was looked for, except any that an order of spins or orbitals brings, so the crystal may be unstable against one.", "The values with spin–orbit coupling rest on a further run, with no atom moved. All the others leave it out.", "The hull is built from a list of measured and predicted phases of these elements, in the same method. Most of those were relaxed by a learned potential and then loosely by DFT, which in a few left the potential's cell as it was.", "In our tests the cohesive energies of 22 transition metals missed by 0.4 eV per atom on average, and a compound carries its elements' errors in proportion.", "A label such as Au1 counts that element's sites, in the structure's order.", "The formation energy is relative to fcc Au and black P (measured enthalpies usually start from red P or else from white P, which lies higher).", "Our list of phases has no other structure of this formula, so none was compared."], "caution": "Some of these results are doubtful; see the notes after them.", "values": {"formation_energy_eV_per_atom": -0.166, "energy_above_hull_meV_per_atom": 0, "cohesive_energy_eV_per_atom": 3.57, "band_gap_eV": 0.0, "states_at_fermi_level_per_eV_per_atom": 0.015, "unenhanced_sommerfeld_coefficient_mJ_per_K2_per_mol_of_atoms": 0.04, "density_g_per_cm3": 8.42, "volume_Å3_per_atom": 19.21, "magnetic_order": "none", "formation_energy_with_spin_orbit_eV_per_atom": -0.164, "band_gap_with_spin_orbit_eV": 0.0, "states_at_fermi_level_with_spin_orbit_per_eV_per_atom": 0.02, "dimensions_of_bonding": 3, "is_polar": false, "nearest_neighbours_Å": {"P–P": 2.21, "Au–P": 2.34}, "neighbours": {"Au1": "2 P at 2.35 Å (180° apart) and 2 Au at 2.95 Å", "Au2": "4 P (2 at 2.34 and 2 at 3.09 Å, the nearest two 171° apart) [AuP₄, with angles of 88, 96, 118 and 171°; 2 more P at 3.67 Å]", "P1": "3 P (2 at 2.22 and 1 at 2.26 Å) and 2 Au at 3.09 Å", "P2": "2 P at 2.21 and 2.22 Å and 2 Au at 2.34 and 2.35 Å"}, "lowest_mixture_of_other_formulas": [{"formula": "AuP", "space_group": "Imma", "share_of_atoms": 0.756, "formation_energy_eV_per_atom": -0.157, "structure_is_from": "Alexandria"}, {"formula": "AuP10", "space_group": "P-1", "share_of_atoms": 0.244, "formation_energy_eV_per_atom": -0.045, "structure_is_by_analogy": true}], "energy_above_that_mixture_meV_per_atom": -36}, "measured": ["Measured at an unlisted temperature: a = 5.863 Å, b = 14.439 Å, c = 4.674 Å and β = 108.39° (Jeitschko and Möller, Acta Crystallographica B, 1979; COD 2105391). The relaxed volume is 2.3% larger. In the measured cell, the relaxed fractional coordinates put every atom within 0.03 Å of its measured place.", "The measured highest Raman-active phonon that isn't an LO mode is 483 cm⁻¹, at room temperature, by Raman spectroscopy, on a polycrystalline film (Snure et al., Materials, 2019).", "Measured: formation enthalpy -97.5 kJ/mol (298 K, relative to white phosphorus).", "Measured: formation enthalpy -97.5 kJ/mol, or -0.202 eV/atom (298 K, relative to white phosphorus).", "Measured: volume 18.77 Å³/atom (diffraction)."], "structure": {"cell": {"a": 5.892, "b": 14.453, "c": 4.736, "beta": 107.67}, "sites": [["Au", "4e", 0.25, 0.25, 0], ["Au", "4h", 0, 0.1099, 0.5], ["P", "4i", 0.318, 0, 0.0327], ["P", "8j", 0.1714, 0.378, 0.6789]], "relaxed_in": "r²SCAN", "before_relaxation": {"source": "a measured one from the Crystallography Open Database", "space_group": "C2/m", "cell": {"a": 5.863, "b": 14.439, "c": 4.674, "beta": 108.39}, "sites": [["Au", "4e", 0.25, 0.25, 0], ["Au", "4h", 0, 0.1086, 0.5], ["P", "4i", 0.3152, 0, 0.026], ["P", "8j", 0.1737, 0.3789, 0.6812]]}}, "notes_on_the_results": {"notes": ["The states at the Fermi level are averaged over about 0.1 eV. The mesh of k-points doesn't resolve so few, so they and the Sommerfeld coefficient are only rough.", "Through its 2 P, Au1 shares corners with 2 Au (Au–P–Au 106°). Through its 4 P, Au2 shares an edge with 1 Au, and corners with 2 Au (Au–P–Au 106°).", "The relaxed crystal is itself among the listed phases, one from the Materials Project, and the Materials Project or the COD lists a sample in its space group.", "No lower state came from starting with parallel spins.", "It has no gap, as the valence and conduction bands overlap, by at least 0.19 eV.", "With spin–orbit coupling it has no gap, as the valence and conduction bands overlap by at least 0.27 eV. Without it there is none, as they overlap by at least 0.19 eV. The two overlaps come from different k-points, so a change in them needn't all be the coupling's.", "Its bands, in r²SCAN, touch or overlap only slightly, and that functional can close a real gap."]}, "run_times": {"relaxation_and_ground_state": ["r²SCAN single point, 3 runs (10 atoms): from 10 s (160 k-points, light settings) to 19 s (256 k-points) on 4 vCPUs (AMD EPYC), summing to 43 s.", "r²SCAN single point, 3 runs (10 atoms): from 6 s (160 k-points, spin-polarised, light settings) to 9 s (525 k-points) on 16 vCPUs (AMD EPYC), summing to 22 s.", "r²SCAN relaxation (10 atoms, 240 k-points, 5 steps): 10 s on 16 vCPUs (AMD EPYC).", "r²SCAN single point with band energies, 2 runs (10 atoms, 240 k-points): 13 s (bands at 370 k-points) and 27 s (bands at 1,185 k-points) on 16 vCPUs (AMD EPYC).", "r²SCAN single point with band energies (10 atoms, 240 k-points, bands at 10 k-points): 15 s on 4 vCPUs (AMD EPYC).", "r²SCAN single point with density of states (10 atoms, 108 k-points, 864-point k-mesh for the density of states): 10 s on 16 vCPUs (AMD EPYC).", "r²SCAN+SOC single point with density of states (10 atoms, 108 k-points, 864-point k-mesh for the density of states): 31 s on 16 vCPUs (AMD EPYC).", "r²SCAN+SOC single point with band energies (10 atoms, 108 k-points, bands at 12 k-points): 11 s on 16 vCPUs (AMD EPYC).", "Together these used 37 vCPU-minutes."]}}